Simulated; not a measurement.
{"formula": "SrSe2", "space_group": "Pnma", "property": "phonon spectrum", "method": {"name": "harmonic phonons by finite displacements in r²SCAN+rVV10", "program": "Our DFT code for the forces and phonopy 4.13 for the interpolation, with our own scripts for the force constants and sums", "known_error": "In our tests of r²SCAN, 11 of 136 crystals with a measured structure had an imaginary mode, and in 7 crystals whose lowest mode was at 20i to 73i cm⁻¹, VASP's lay within 9 cm⁻¹ of it."}, "notes": ["The force constants are from frozen waves at 8 distinct wavevectors, on a superlattice that is at least 8 Å across.", "The LO–TO splitting is from Born charges and ε∞ found by perturbation theory in our DFT code with r²SCAN.", "The zone's boundary is listed only where a wave doubles the cell.", "The dispersion's lines are in the reciprocal axes of the conventional cell, and run from Γ up to the wave that doubles the primitive cell. A point with * is interpolated, which is least sure for the lowest branches, and can make a real mode imaginary. At ζ = 0 the longitudinal modes have their shift for that direction. On a superlattice under 10 Å across, a low mode with * can be off by half or more, as one was in our test of HfVGe. A mode with * that lies below the lowest calculated one may be the interpolation's own error.", "A negative frequency is an imaginary one.", "Wavevectors q are in the reciprocal axes of the conventional cell."], "caution": "Some of these results are doubtful; see the notes after them.", "structure": {"cell": {"a": 7.413, "b": 4.055, "c": 10.375}, "sites": [["Sr", "4c", 0.1822, 0.25, 0.1502], ["Se", "4c", 0.0976, 0.25, 0.4577], ["Se", "4c", 0.1364, 0.25, 0.8432]], "relaxed_in": "r²SCAN+rVV10", "starting_structure": "a calculated one from the Alexandria database"}, "values": {"has_imaginary_modes": true, "most_imaginary_frequency_cm-1": -29, "most_imaginary_at": "q = (1/2, 0, 1/2)", "highest_frequency_cm-1": 205, "optical_frequencies_at_gamma_cm-1": [-18, 38, 51, 52, 70, 72, 90, 91, 96, 104, 106, 109, 110, 115, 118, 118, 119, 121, 132, 132, 134, 136, 140, 144, 150, 150, 153, 155, 157, 178, 179, 204, 205], "frequencies_at_zone_boundary_cm-1": {"q = (1/2, 0, 1/2)": [-29, -29, 53, 53, 63, 63, 73, 73, 74, 74, 77, 77, 97, 97, 106, 106, 112, 112, 123, 123, 124, 124, 138, 138, 141, 141, 144, 144, 162, 162, 164, 164, 185, 185, 203, 203], "q = (1/2, 0, 0)": [-26, -26, 48, 48, 63, 63, 66, 66, 78, 78, 81, 81, 87, 87, 108, 108, 118, 118, 128, 128, 129, 129, 140, 140, 141, 141, 146, 146, 152, 152, 168, 168, 180, 180, 204, 204], "q = (0, 0, 1/2)": [18, 18, 37, 37, 45, 45, 61, 61, 65, 65, 98, 98, 105, 105, 112, 112, 112, 112, 120, 120, 126, 126, 139, 139, 141, 141, 145, 145, 149, 149, 175, 175, 179, 179, 204, 204], "q = (0, 1/2, 0)": [48, 48, 65, 65, 92, 92, 95, 95, 99, 99, 102, 102, 104, 104, 110, 110, 113, 113, 122, 122, 137, 137, 145, 145, 146, 146, 147, 147, 148, 148, 154, 154, 163, 163, 165, 165], "q = (0, 1/2, 1/2)": [48, 48, 70, 70, 92, 92, 93, 93, 99, 99, 100, 100, 104, 104, 110, 110, 115, 115, 123, 123, 136, 136, 136, 136, 143, 143, 147, 147, 154, 154, 160, 160, 162, 162, 162, 162], "q = (1/2, 1/2, 0)": [68, 68, 68, 68, 92, 92, 92, 92, 101, 101, 101, 101, 104, 104, 104, 104, 116, 116, 116, 116, 140, 140, 140, 140, 146, 146, 146, 146, 154, 154, 154, 154, 165, 165, 165, 165], "q = (1/2, 1/2, 1/2)": [68, 68, 68, 68, 88, 88, 88, 88, 101, 101, 101, 101, 107, 107, 107, 107, 116, 116, 116, 116, 140, 140, 140, 140, 144, 144, 144, 144, 157, 157, 157, 157, 164, 164, 164, 164]}, "dispersion_cm-1": {"(ζ, 0, 0)": {"ζ = 0": [-18, 0, 0, 0, 38, 51, 68, 70, 72, 90, 91, 96, 104, 107, 110, 113, 115, 118, 118, 119, 121, 132, 132, 134, 136, 144, 150, 150, 153, 155, 157, 178, 179, 184, 204, 205], "ζ = 1/4*": [-25, 15, 26, 35, 40, 53, 65, 69, 78, 80, 81, 91, 96, 107, 110, 111, 117, 119, 124, 126, 126, 133, 134, 135, 137, 143, 147, 148, 152, 153, 159, 177, 178, 183, 203, 205], "ζ = 5/12*": [-28, -22, 41, 53, 56, 59, 66, 70, 75, 79, 80, 81, 84, 97, 108, 110, 117, 118, 126, 126, 131, 131, 137, 139, 142, 143, 145, 147, 151, 153, 164, 172, 179, 181, 204, 204], "ζ = 1/2": [-26, -26, 48, 48, 63, 63, 66, 66, 78, 78, 81, 81, 87, 87, 108, 108, 118, 118, 128, 128, 129, 129, 140, 140, 141, 141, 146, 146, 152, 152, 168, 168, 180, 180, 204, 204]}, "(0, ζ, 0)": {"ζ = 0": [-18, 0, 0, 0, 51, 52, 70, 72, 81, 90, 91, 96, 104, 106, 109, 110, 115, 118, 118, 119, 121, 132, 134, 136, 141, 144, 150, 150, 153, 155, 157, 176, 178, 179, 204, 205], "ζ = 5/24*": [-34, -21, 54, 66, 67, 76, 77, 88, 94, 97, 97, 97, 104, 107, 108, 113, 116, 117, 124, 126, 131, 132, 134, 134, 136, 143, 145, 147, 150, 154, 160, 168, 169, 173, 185, 190], "ζ = 1/4*": [-33, -24, 59, 72, 74, 79, 87, 92, 96, 97, 97, 99, 106, 106, 107, 113, 114, 116, 125, 130, 131, 133, 135, 136, 137, 143, 144, 149, 150, 155, 156, 164, 168, 169, 179, 186], "ζ = 1/2": [48, 48, 65, 65, 92, 92, 95, 95, 99, 99, 102, 102, 104, 104, 110, 110, 113, 113, 122, 122, 137, 137, 145, 145, 146, 146, 147, 147, 148, 148, 154, 154, 163, 163, 165, 165]}, "(0, 0, ζ)": {"ζ = 0": [-18, 0, 0, 0, 38, 52, 55, 70, 72, 90, 91, 96, 104, 106, 109, 115, 116, 118, 119, 121, 125, 132, 132, 134, 141, 141, 144, 150, 150, 155, 157, 178, 179, 184, 204, 205], "ζ = 1/4*": [-11, 18, 20, 33, 36, 50, 55, 61, 69, 92, 96, 96, 97, 105, 107, 115, 115, 119, 120, 124, 125, 125, 136, 140, 140, 141, 145, 147, 149, 150, 166, 178, 179, 182, 204, 204], "ζ = 1/2": [18, 18, 37, 37, 45, 45, 61, 61, 65, 65, 98, 98, 105, 105, 112, 112, 112, 112, 120, 120, 126, 126, 139, 139, 141, 141, 145, 145, 149, 149, 175, 175, 179, 179, 204, 204]}}, "density_of_states": {"bin_width_cm-1": 20, "percent_of_modes": [1, 3, 4, 9, 14, 17, 18, 20, 10, 3, 1], "percent_imaginary": 1.2}, "mean_frequency_cm-1": null, "zero_point_energy_meV_per_atom": null, "vibrational_entropy_J_per_K_mol_atoms": null, "isochoric_heat_capacity_J_per_K_mol_atoms": null}, "ground_state": {"method": "r²SCAN+rVV10", "program": "our DFT code", "energy_above_hull_meV_per_atom": 73, "magnetic_order": "none"}, "notes_on_the_results": {"notes": ["There are imaginary modes at 3 of the 8 wavevectors that were calculated. The lowest calculated mode is 29i cm⁻¹ at q = (1/2, 0, 1/2). It has 88% of its kinetic energy on Se and 12% on Sr, and moves the atoms mostly along b. Se moves furthest. So the crystal would distort at 0 K, unless zero-point motion prevents it. Heat can make such a structure stable, which harmonic phonons can't show.", "The optical frequencies at Γ are without the shift of the longitudinal modes, which takes none above the highest.", "The sums over the modes don't count as values, since they need every mode to be real. With every imaginary mode, which is 1.2% of all, taken as a real one of the same size, the sums over the zone give a mean frequency of 117 cm⁻¹, a zero-point energy of 21.8 meV per atom, and at 298 K an entropy of 41.8 and a heat capacity of 24.2 J/(K·mol of atoms).", "The remaining notes are on the crystal's structure and ground state.", "Another structure of this formula, one built by analogy in space group I4/mcm, lies 67 meV per atom below the crystal.", "At its size, the gap in r²SCAN+rVV10 is typically 20 to 40% too narrow, by our tests, and can be under half the real one."]}, "run_times": {"this_property": ["Our DFT code, r²SCAN+rVV10 single point, 51 runs: from 26 s (12 atoms, 192 k-points) to 3.0 min (24 atoms, 96 k-points) on 16 vCPUs, summing to 63 min.", "Our DFT code, r²SCAN DFPT permittivity and Born charges with their ground state (12 atoms, 72 k-points, 576-point k-mesh for the density and further k-points of its own for the field's response): 2.3 min on 16 vCPUs (Intel Xeon).", "phonopy, phonon spectrum and thermal properties from given force constants (12 atoms): 2 s on 4 vCPUs (AMD EPYC).", "phonopy, phonon density of states from given force constants (12 atoms): 2 s on 4 vCPUs (AMD EPYC).", "phonopy, phonon dispersion from given force constants (12 atoms): 2 s on 4 vCPUs (AMD EPYC).", "Together these used 17 vCPU-hours."]}}